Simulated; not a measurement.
{"formula": "FeGe", "space_group": "Pnma", "property": "magnetocrystalline anisotropy and orbital moments", "method": {"name": "r²SCAN with spin–orbit coupling, in the projected form, by second variation, summed by tetrahedra, without the spins' canting", "program": "dft", "known_error": "On 20 ferromagnetic metals in our tests, given their measured structures and orders, it had the measured easy direction for 16 and the anisotropy constant within a factor of two for 10, but another order can reverse its sign. r²SCAN has no unique form for spins that can tilt. On 60 random magnets with small cells, in the DFT code but with smearing, older PAW data and coarser k-meshes, the spin–orbit part in its multicollinear form, which we trust less, differed from the projected form's by a median of 21%, and had the other sign for 6."}, "notes": ["The anisotropy field is 2K/M, the magnetic hardness is √(K/μ₀M²), and the bound on the energy product is for a coercivity as large as that field.", "The anisotropy is for 0 K, and includes the dipolar energy. We haven't tested the orbital moments against measurements.", "The remaining notes are on the crystal's structure and ground state.", "r²SCAN puts the magnetic metals Cr, Fe and Co too low in energy beside many of their compounds, so one that has been made can seem unstable, most of all where that element is among its competing phases.", "r²SCAN can give a metal moments that are too large, or that the real one lacks, and can choose the wrong order."], "caution": "The crystal's structure or ground state is in some doubt; see the notes after the results.", "structure": {"cell": {"a": 5.67, "b": 3.259, "c": 5.979}, "sites": [["Fe", "4c", 0.0055, 0.25, 0.1705], ["Ge", "4c", 0.1767, 0.25, 0.5772]], "relaxed_in": "r²SCAN", "starting_structure": "a calculated one from the Alexandria database"}, "values": {"anisotropy_constant_MJ_per_m3": 0.8, "anisotropy_energy_meV_per_magnetic_atom": 0.14, "easy_axis": "b", "hard_axis": "a", "direction_is_clear_of_the_k_point_error": true, "anisotropy_field_T": 2.4, "magnetic_hardness_parameter": 1.18, "bound_on_the_energy_product_kJ_per_m3": 144, "spin_magnetisation_T": 0.85, "orbital_moments_μB": {"spins along b": {"Fe": 0.073}, "spins along c": {"Fe": 0.065}}}, "measured": ["Measured on FeGe (cubic B20, P213): saturation moment per atom 0.5 μB.", "Measured on FeGe (B20, P213): saturation moment per atom 0.5 μB (bulk, field-saturated helimagnet)."], "ground_state": {"method": "r²SCAN", "program": "dft", "energy_above_hull_meV_per_atom": 113, "magnetic_order": "ferromagnetic"}, "notes_on_the_results": {"notes": ["Spin–orbit coupling is added to the collinear state by second variation. In r²SCAN the spin moments within atomic spheres are Fe 2.28, Ge −0.11 μB.", "The easiest direction is b. Spins along c cost 0.138 meV per magnetic atom more, and along a, the hardest, 0.160. The barrier between the first two is K = 0.80 MJ/m³, to within about 0.03 from the k-points and how they are summed.", "In meV per magnetic atom, the energy along c less that along b is made of +0.133 from spin–orbit coupling in second variation with smearing, +0.002 from removing the smearing and +0.003 from the dipolar fields between the atoms (without a sample's shape). Half the change in each element's spin–orbit energy is Fe +0.115, Ge +0.014. That splits what two elements cause together equally between them, and would add up to the first part if second order were exact.", "Orbital moments are means over a site's atoms, projected on orthogonalised (Löwdin) atomic orbitals, in second variation, and positive where parallel to the atom's spin.", "The dipolar part is summed over the spin density of the run without spin–orbit coupling. It leaves out each atom's field on itself, taking an atom to be all the points that lie nearest to it.", "In its projected form, r²SCAN sees the spin density only along the direction that is being tested, so a tilt of the spins away from that direction has no exchange field. Symmetry lets the spins cant when they lie along some of these directions. The projected form leaves out the energy of that canting, which can exceed the whole anisotropy, and reverse its sign.", "The finest k-mesh has 3,456 points. The directions' energies are summed on it by tetrahedra, which have no smearing but converge more slowly with the k-mesh. The density, the spin and orbital moments and the elements' shares have a Gaussian smearing of 0.1 eV. The PAW data and the cutoff, of 561 eV, are the defaults of the DFT code.", "The remaining notes are on the crystal's structure and ground state.", "Another structure of this formula, one from the Materials Project in space group P6/mmm, lies 54 meV per atom below the crystal."]}, "run_times": {"this_property": ["r²SCAN single point (8 atoms, 432 k-points, spin-polarised): 25 s on 4 vCPUs (Intel Xeon).", "NumPy and SciPy, dipolar sum over the spin density: 3 s on 4 vCPUs (Intel Xeon).", "r²SCAN single point with force-theorem magnetic anisotropy, continued from the converged state (8 atoms, 432 k-points, 3,456-point k-mesh for the non-self-consistent bands, spin-polarised): 3.5 min on 4 vCPUs (Intel Xeon).", "Together these used 16 vCPU-minutes."]}}